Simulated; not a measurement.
{"formula": "Ca2CoWO6", "space_group": "P2_1/c", "property": "surface energy and band edges", "of": {"face": "(0 1 0)", "termination": "O, with O at 0.51 Å beneath it as cut"}, "method": {"name": "r²SCAN+U (U = 2.3 eV on Co and 3 eV on W) on a slab, with HSE06 for the band edges that are marked so", "program": "dft", "known_error": "Magnets with a gap are untested, and on ten faces of other crystals ionisation energies were on average 0.8 eV too low in r²SCAN and 0.4 eV off in HSE06, and up to 1.7 and 1.1 too low. No slab in those tests had a U."}, "notes": ["The slab was started in the crystal's magnetic order, and no other was tried at the face.", "The band edges are the crystal's own, and leave out the face's states in the gap.", "The moments are sizes, for each element's outermost atoms, however deep those lie. Each is within a sphere whose radius is about 0.4 of its atom's shortest bond, so a change in that bond at the face changes the value by that alone.", "The cut isn't flat, but goes round some atoms.", "The cut breaks 19.2 Ca–O (2.36 to 2.75 Å) and 9.6 Co–O (2.10 to 2.12 Å) bonds per nm², for the two new faces together.", "The slab is bare and stoichiometric. A learned potential (PET-OMat) chose its cut and starting positions, from which r²SCAN+U relaxed it, with its middle held. A reconstruction may have been missed.", "The values leave out spin–orbit coupling.", "The remaining notes are on the crystal's structure and ground state.", "In our tests on oxides, the gap in r²SCAN with a U missed measured ones by 0.5 eV on average, and was about as often too wide as too narrow.", "r²SCAN+U can choose the wrong magnetic order, or give one to a crystal that really has none."], "caution": "Some of these results are doubtful; see the notes after them.", "values": {"surface_energy_J_per_m2": 1.11, "ionisation_energy_eV": 6.34, "electron_affinity_eV": 3.47, "ionisation_energy_hse06_eV": 6.81, "electron_affinity_hse06_eV": 3.22, "gap_at_face_eV": 2.69, "filled_surface_states_above_valence_top_eV": 0.18, "tensile_surface_stress_averaged_over_directions_N_per_m": 0.3, "outer_atoms_move_out_from_slab_middle_A": {"O": -0.09}, "moment_within_spheres_of_topmost_atoms_μB": {"Co": 2.47}, "their_moment_within_spheres_in_the_crystal_μB": {"Co": 2.62}}, "structure": {"cell": {"a": 5.405, "b": 5.592, "c": 9.391, "beta": 124.8}, "sites": [["Ca", "4e", 0.2335, 0.0557, 0.7474], ["Co", "2a", 0, 0, 0], ["W", "2d", 0.5, 0, 0.5], ["O", "4e", 0.1678, 0.1923, 0.455], ["O", "4e", 0.2596, 0.7173, 0.4468], ["O", "4e", 0.3554, 0.0319, 0.2608]], "relaxed_in": "r²SCAN+U (U = 2.3 eV on Co and 3 eV on W)", "starting_structure": "a measured one from the Crystallography Open Database", "slab": {"atoms": 120, "thickness_A": 16.8, "surface_cell": {"a": 9.39, "b": 9.44, "gamma": 70.1}}}, "ground_state": {"method": "r²SCAN+U", "program": "dft", "energy_above_hull_meV_per_atom": 0, "magnetic_order": "antiferromagnetic"}, "notes_on_the_results": {"notes": ["In HSE06 the crystal and the slab may have their open shells in different states, so its band edges are less sure.", "The surface stress isn't converged with thickness: a thinner slab gives 0.0 N/m.", "In the slab's middle, the orbitals that have a U started from the crystal's own filling. Near its faces they went on from a thinner slab's, which had started from that too. The free atoms were slightly shaken. Some or all of the outer Co ions ended in another filling than the crystal's. The outer ions' other fillings weren't searched, and one may lie lower."]}, "run_times": {"this_property": ["The learned potential PET-OMat, first guess at the structure, which DFT may not use (40 atoms): 9 s on 4 vCPUs (Intel Xeon).", "The learned potential PET-OMat, screening and relaxations of candidate slabs, 4 runs: from 93 s (at most 96 atoms, 1 face) to 12 min (at most 200 atoms, 9 faces) on 16 vCPUs, summing to 19 min.", "r²SCAN+U relaxation in a fixed cell, 11 runs (spin-polarised): from 2.0 min (40 atoms, 32 k-points, 6 steps) to 9.8 min (120 atoms, 6 k-points, cell with vacuum, 6 steps) on 16 vCPUs (AMD EPYC), summing to 56 min.", "r²SCAN+U single point, 16 runs (spin-polarised): from 27 s (40 atoms, 32 k-points) to 11 min (120 atoms, 8 k-points, cell with vacuum) on 16 vCPUs (AMD EPYC), summing to 48 min.", "r²SCAN+U single point with band energies, 5 runs (spin-polarised): from 12 s (40 atoms, 16 k-points, bands at 1 k-point) to 13 min (120 atoms, 8 k-points, bands at 22 k-points, cell with vacuum) on 16 vCPUs (AMD EPYC), summing to 45 min.", "HSE06 single point with band energies (40 atoms, 16 k-points, bands at 2 k-points, spin-polarised): 2.0 min on 32 vCPUs (AMD EPYC).", "HSE06 single point, 4 runs (80 atoms, spin-polarised, cell with vacuum): from 3.4 h (4 k-points) to 4.7 h (6 k-points) on 32 vCPUs (AMD EPYC), summing to 15 h.", "HSE06 single point, with its SCF unconverged (80 atoms, 6 k-points, spin-polarised, cell with vacuum): 10 min on 32 vCPUs (AMD EPYC).", "Together these used 539 vCPU-hours.", "These runs were for 4 cuts of its faces together."]}}